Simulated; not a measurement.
{"formula": "Cs3Sb2Cl9", "space_group": "P-3m1", "property": "relaxed structure and ground state", "method": {"name": "PBE0", "program": "dft", "in_general": "The crystal is relaxed with density functional theory in a plane-wave PAW code, using PBE0, a hybrid functional with a quarter of exact exchange, with spin. DFT starts from a learned potential's guess (PET-MAD or PET-OMat) where that lies near the starting structure, and from the starting structure too where the guess goes far. A few collinear magnetic orders are tried wherever a moment survives, and the relaxation keeps the starting symmetry unless such an order lowers it. All this is at 0 K, for perfectly ordered crystals, without zero-point energy, spin–orbit coupling, a Hubbard U or long-range dispersion forces. Here r²SCAN relaxes each crystal first and searches its magnetic orders. PBE0 then relaxes it again on a coarser k-mesh, and its energy is corrected to the usual mesh by the change that r²SCAN shows between the two. In HSE06, where we tested it, that leaves an error of about 2 meV per atom in an insulator, and up to 20 in a metal. Where both functionals give a crystal no moments and a gap of over 0.15 eV, and r²SCAN shows that the coarser mesh displaces its structure, that is corrected in the same way.", "caveats": ["PBE0 is meant for wide gaps. In our tests, those that it put under 5 eV were 0.5 eV too wide on average, though ZnO's and AgCl's were a little too narrow."]}, "structure": {"cell": {"a": 7.817, "c": 9.396}, "sites": [["Cs", "1a", 0, 0, 0], ["Cs", "2d", "1/3", "2/3", 0.3277], ["Sb", "2d", "1/3", "2/3", 0.8166], ["Cl", "3e", 0.5, 0, 0], ["Cl", "6i", 0.1808, 0.8192, 0.6682]], "relaxed_in": "PBE0", "starting_structure": "a measured one from the Crystallography Open Database", "before_relaxation": {"space_group": "P321", "cell": {"a": 7.633, "c": 9.345}, "sites": [["Cs", "1a", 0, 0, 0], ["Cs", "2d", "1/3", "2/3", 0.3241], ["Sb", "2d", "1/3", "2/3", 0.8139], ["Cl", "3e", 0.4706, 0, 0], ["Cl", "6g", 0.1517, 0.7947, 0.6781]]}}, "values": {"volume_Å3_per_atom": 35.51, "density_g_per_cm3": 3.21, "formation_energy_eV_per_atom": -1.517, "band_gap_eV": 3.73, "least_direct_gap_eV": 3.9, "magnetic_order": "none"}, "measured": ["Measured at an unlisted temperature, in space group P321: a = 7.633 Å and c = 9.345 Å (Zeitschrift für Kristallographie 134, 142, 1971; COD 8104220). The relaxed volume is 5.5% larger. The relaxed crystal is more symmetric than the measured one: its cell's shape differs by strains of up to 1.2%, and its atoms are displaced by up to 0.23 Å."], "notes_on_the_results": {"notes": ["Relaxed Cs₃Sb₂Cl₉: space group P-3m1, 14 atoms in the primitive cell, 35.51 Å³ per atom, 3.21 g/cm³", "The crystal began in space group P321 with 14 atoms in the primitive cell, and ended within 0.03 Å of this higher symmetry.", "Neighbours: Cs1 has 12 Cl (6 at 3.91 and 6 at 3.96 Å) [CsCl₁₂ cuboctahedron]. Cs2 has 12 Cl (3 at 3.81, 3 at 3.82 and 6 at 3.91 Å) [CsCl₁₂ cuboctahedron]. Sb has 6 Cl (3 at 2.49 and 3 at 2.84 Å). Cl1 has 2 Sb at 2.84 Å (180° apart) and 4 Cs (2 at 3.82 and 2 at 3.91 Å). Cl2 has 1 Sb at 2.49 Å and 4 Cs (1 at 3.81, 2 at 3.91 and 1 at 3.96 Å).", "DFT ends in this structure both from the starting structure and from a learned potential's guess. Those two relaxations were in r²SCAN, from whose result PBE0 went on.", "Formation energy: −1.517 eV per atom, from bcc Cs (space group Im-3m), rhombohedral Sb (space group R-3m) and Cl₂ molecules.", "Magnetism: no moments.", "r²SCAN had relaxed the crystal to 33.85 Å³ per atom.", "The first relaxation, in r²SCAN, raised the starting structure's symmetry, so PBE0 began with the higher symmetry.", "Band gap (PBE0): 3.73 eV, indirect, from Γ to A. The least direct gap is 3.90 eV, at Γ. On this structure r²SCAN's gap is 2.61 eV, and its least direct gap is 2.78 eV. PBE0 is meant for wide gaps. In our tests, those that it put under 5 eV were 0.5 eV too wide on average, though ZnO's and AgCl's were a little too narrow."]}, "run_times": {"this_calculation": ["r²SCAN single point, 4 runs (14 atoms): from 7 s (18 k-points) to 22 s (18 k-points, spin-polarised) on 4 vCPUs (AMD EPYC), summing to 66 s.", "r²SCAN relaxation, 2 runs (14 atoms, 18 k-points): 22 s (7 steps) and 29 s (8 steps) on 4 vCPUs (AMD EPYC).", "r²SCAN relaxation (14 atoms, 100 k-points, 2 steps): 9 s on 16 vCPUs (Intel Xeon).", "PBE0 relaxation (14 atoms, 18 k-points, 7 steps): 87 s on 16 vCPUs (AMD EPYC).", "r²SCAN single point with band energies (14 atoms, 18 k-points, bands at 44 k-points): 11 s on 16 vCPUs (AMD EPYC).", "r²SCAN single point with band energies (14 atoms, 18 k-points, bands at 14 k-points): 14 s on 4 vCPUs (AMD EPYC).", "PBE0 single point with band energies (14 atoms, 18 k-points, bands at 1 k-point): 26 s on 16 vCPUs (AMD EPYC).", "Together these used 44 vCPU-minutes."]}}